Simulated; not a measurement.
{"formula": "HfRh3", "space_group": "Pm-3m", "property": "relaxed structure and ground state", "method": {"name": "PBE+D3", "program": "dft", "in_general": "The crystal is relaxed with density functional theory in a plane-wave PAW code, using PBE+D3, with spin. That is PBE, a GGA functional, with the D3(BJ) correction for dispersion forces. DFT starts from a learned potential's guess (PET-MAD or PET-OMat) where that lies near the starting structure, and from the starting structure too where the guess goes far. A few collinear magnetic orders are tried wherever a moment survives, and the relaxation keeps the starting symmetry unless such an order lowers it. All this is at 0 K, for perfectly ordered crystals, without zero-point energy, spin–orbit coupling or a Hubbard U."}, "values": {"volume_Å3_per_atom": 14.92, "density_g_per_cm3": 13.56, "formation_energy_eV_per_atom": -0.738, "band_gap_eV": 0.0, "magnetic_order": "none"}, "structure": {"cell": {"a": 3.908}, "sites": [["Hf", "1a", 0, 0, 0], ["Rh", "3c", 0, 0.5, 0.5]], "relaxed_in": "PBE+D3", "starting_structure": "a measured one from the Crystallography Open Database", "before_relaxation": {"space_group": "Pm-3m", "cell": {"a": 3.911}, "sites": [["Hf", "1a", 0, 0, 0], ["Rh", "3c", 0, 0.5, 0.5]]}}, "measured": ["Measured at an unlisted temperature: a = 3.911 Å (Transactions of the American Institute of Mining, Metallurgical and Petroleum Engineers 215, 976, 1959; COD 1537856). The relaxed volume is 0.2% smaller."], "notes_on_the_results": {"notes": ["Relaxed HfRh₃: space group Pm-3m, 4 atoms in the primitive cell, 14.92 Å³ per atom, 13.56 g/cm³", "Neighbours: Hf has 12 Rh at 2.76 Å [cuboctahedron]. Rh has 4 Hf at 2.76 Å and 8 Rh at 2.76 Å [cuboctahedron]. The shortest Hf–Hf distance is 3.91 Å.", "Formation energy: −0.738 eV per atom, from hcp Hf (space group P6_3/mmc) and fcc Rh (space group Fm-3m).", "Magnetism: no moments. No lower state came from starting with parallel or opposed spins.", "Band gap (PBE+D3): none, so it is a metal. The density of states at the Fermi level, averaged over about 0.1 eV, is 0.88 per eV per atom."]}, "run_times": {"this_calculation": ["PBE+D3 single point, 11 runs: from 1 s (4 atoms, 9×9×9 k-mesh, light settings) to 37 s (8 atoms, 432 k-points, spin-polarised, light settings) on 4 vCPUs, summing to 85 s.", "PBE+D3 relaxation, 2 runs (4 atoms, 4 steps): 11 s (686 k-points) and 25 s (3,456 k-points) on 4 vCPUs (Intel Xeon).", "PBE+D3 single point with band energies (4 atoms, 686 k-points, bands at 140 k-points): 3 s on 4 vCPUs (AMD EPYC).", "s-dftd3, D3 dispersion energies at several volumes (4 atoms): 1 s on 4 vCPUs (AMD EPYC).", "Together these used 8.3 vCPU-minutes."]}}